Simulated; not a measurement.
{"formula": "BiB2O4F", "space_group": "P3_2", "property": "Seebeck coefficient against doping and temperature", "of": {"carriers": "holes"}, "method": {"name": "Boltzmann equation at a constant relaxation time, on r²SCAN's bands with spin–orbit coupling", "program": "The DFT code and BoltzTraP2 26.3.1"}, "notes": ["BoltzTraP2 interpolated the bands from 153 k-points that symmetry leaves distinct, and misses further points near the edges by about 1 meV.", "Each mass is that of one parabolic band with as many holes and the same conductivity or Seebeck coefficient.", "The values without an axis are for grains of all orientations side by side.", "While one sign of carrier conducts, the coefficient depends on how the relaxation time changes with energy, and not on its length. The second set of values has scattering in proportion to the density of states, which in doped crystals missed measurements by more, nearly always falling short, and sometimes had the wrong sign.", "Doping only moves the Fermi level in the static crystal's bands, which is crude at 10²¹ per cm³. Phonon drag and polarons are left out, and whether the crystal can be so doped or so heated isn't calculated.", "The remaining notes are on the crystal's structure and ground state.", "With spin–orbit coupling a gap in r²SCAN is usually too narrow, so it needn't be nearer the real one than the gap without."], "caution": "Some of these results are doubtful; see the notes after them.", "values": {"net_doping_per_cm3": [1e+18, 1e+19, 1e+20, 1e+21], "seebeck_coefficient_microvolt_per_K": {"300 K": [775, 577, 380, 186], "600 K": [828, 630, 431, 232], "900 K": [850, 651, 453, 253]}, "seebeck_coefficient_with_scattering_by_density_of_states_microvolt_per_K": {"300 K": [727, 529, 337, 181], "600 K": [821, 623, 425, 230], "900 K": [844, 645, 447, 247]}, "seebeck_coefficient_by_axis_microvolt_per_K": {"a": {"300 K": [780, 582, 384, 188], "600 K": [824, 626, 427, 227], "900 K": [844, 645, 447, 246]}, "c": {"300 K": [752, 554, 358, 175], "600 K": [848, 650, 452, 258], "900 K": [876, 678, 479, 281]}}, "conductivity_over_relaxation_time_1e18_per_ohm_m_s": {"300 K": [0.0044, 0.044, 0.44, 4.1], "600 K": [0.0038, 0.038, 0.38, 3.7], "900 K": [0.0034, 0.034, 0.34, 3.3]}, "conductivity_over_relaxation_time_by_axis_1e18_per_ohm_m_s": {"a": {"300 K": [0.0056, 0.056, 0.55, 5.3], "600 K": [0.0048, 0.048, 0.48, 4.7], "900 K": [0.0042, 0.042, 0.42, 4.0]}, "c": {"300 K": [0.0022, 0.022, 0.21, 1.8], "600 K": [0.0019, 0.019, 0.19, 1.9], "900 K": [0.0019, 0.019, 0.19, 1.9]}}, "fermi_level_below_the_valence_band_top_eV": {"300 K": [-0.17, -0.11, -0.05, 0.02], "600 K": [-0.39, -0.27, -0.15, -0.02], "900 K": [-0.62, -0.44, -0.26, -0.08]}, "conductivity_mass_in_electron_masses": {"300 K": [6.4, 6.4, 6.4, 6.8], "600 K": [7.3, 7.3, 7.4, 7.5], "900 K": [8.3, 8.3, 8.3, 8.5]}, "seebeck_mass_in_electron_masses": {"300 K": [8.9, 8.9, 8.9, 8.5], "600 K": [6.7, 6.7, 6.6, 6.3], "900 K": [5.3, 5.3, 5.2, 5.0]}, "highest_power_factor_over_relaxation_time_1e10_W_per_m_K2_s": {"300 K": 14, "600 K": 20, "900 K": 21}, "doping_at_that_power_factor_per_cm3": {"300 K": 1e+21, "600 K": 1e+21, "900 K": 1e+21}, "seebeck_coefficient_at_that_power_factor_microvolt_per_K": {"300 K": 186, "600 K": 232, "900 K": 253}, "gap_of_these_bands_eV": 4.06}, "structure": {"cell": {"a": 6.722, "c": 6.47}, "sites": [["Bi", "3a", 0.0393, 0.4331, 0], ["B", "3a", 0.017, 0.3965, 0.4506], ["B", "3a", 0.0237, 0.9035, 0.0018], ["O", "3a", 0.0375, 0.0946, 0.886], ["O", "3a", 0.149, 0.5914, 0.3149], ["O", "3a", 0.1529, 0.3528, 0.6007], ["O", "3a", 0.3108, 0.1089, 0.6404], ["F", "3a", 0.5763, 0.1445, 0.9025]], "relaxed_in": "r²SCAN", "starting_structure": "a measured one from the Crystallography Open Database"}, "ground_state": {"method": "r²SCAN", "program": "dft", "energy_above_hull_meV_per_atom": 0, "magnetic_order": "none"}, "notes_on_the_results": {"notes": ["The holes are so heavy that they may hop rather than move in bands, which the calculation assumes.", "The bands have a gap of 4.06 eV, against a gap of 4.97 eV without spin–orbit coupling.", "Within 0.3 eV of their top, the valence bands have maxima at a point near k = (0.33, 0.33, 0.18) (2 valleys), at a point near k = (0.37, 0.18, 0.43) (2 valleys, with one spin, 0.09 eV lower), at L (one valley, with one spin, 0.11 eV lower) and at a point near k = (0.67, −0.33, 0.43) (2 valleys, 0.21 eV lower). Here k is in the reciprocal axes of the conventional cell. Valleys with a barrier of under 15 meV between them count as one. Where the coupling parts the spins, a valley that is named for a point may lie beside it.", "The highest power factor is sought among the dopings of 10¹⁷ to 10²¹ per cm³ that give the coefficient the carriers' own sign, and leave the Fermi level within 0.5 eV of the gap. At 300, 600 and 900 K it is still rising at one of those limits.", "The remaining notes are on the crystal's structure and ground state.", "Without spin–orbit coupling, a wide gap in r²SCAN of an oxide of Bi is typically within about 10% of the measured edge of absorption."], "on_the_method": {"known_error": "In our only tests with gaps over 1 eV in r²SCAN, on three oxides and TiCoSb, whose gaps reach 2.2 eV, it fell short of all 14 measured coefficients, typically by a third."}}, "run_times": {"this_property": ["r²SCAN+SOC single point with band energies, 3 runs (24 atoms, 4×4×4 k-mesh): from 30 s (bands at 9 k-points) to 1.9 min (bands at 148 k-points) on 16 vCPUs (AMD EPYC), summing to 3.0 min.", "BoltzTraP2, band interpolation and Boltzmann transport (24 atoms, 24 bands, 153 irreducible k-points): 8 s on 4 vCPUs (Intel Xeon).", "BoltzTraP2, band interpolation and search for valleys (24 atoms, 24 bands, 153 irreducible k-points): 2 s on 4 vCPUs (Intel Xeon).", "Together these used 48 vCPU-minutes."]}}